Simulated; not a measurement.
{"formula": "RbKFe2Cl8", "space_group": "C2/m", "property": "magnetic ground state among collinear orders", "method": {"name": "r²SCAN+U+rVV10 (U = 2.5 eV on Fe)", "program": "dft", "known_error": "On oxides and halides with a U in our tests, it told rightly whether a magnet has a net moment or is an antiferromagnet in 158 of 184, missed measured ordered moments by 0.3 μB on average, and gave an order to 10 of 11 that really have none. Its competing phases and elements may have used any of our builds. Put on one zero, their energies agreed within 0.13 meV per atom in nine of ten, but about one magnetic run in fifty ended in another state."}, "notes": ["The moments are spins alone, and a site's is that within a sphere whose radius is about 0.4 of its atom's shortest bond.", "A label such as Cl1 counts that element's sites, in the structure's order.", "In our tests on five chlorides and bromides, the gap in r²SCAN with a U was up to 1.5 eV too narrow."], "caution": "Some of these results are doubtful; see the notes after them.", "values": {"magnetic_order": "antiferromagnetic", "kind_of_order_is_decided_in_this_method": true, "net_moment_μB_per_formula_unit": 0.0, "site_moments_μB": {"Fe": [3.91, -3.91], "Cl1": [0.14, -0.14], "Cl2": [0.14, -0.14], "Cl3": [0.14, -0.14]}, "list_of_orders": [{"order": "the ground state's order (spins opposed in none of the Fe–Fe pairs at 5.25 Å, none at 5.42 Å and half at 6.13 Å)", "energy_meV_per_magnetic_atom": -1.7}, {"order": "spins opposed in all of the Fe–Fe pairs at 5.25 Å, none at 5.42 Å and half at 6.13 Å", "energy_meV_per_magnetic_atom": -1.4}, {"order": "spins opposed in none of the Fe–Fe pairs at 5.25 Å, all at 5.42 Å and half at 6.13 Å", "energy_meV_per_magnetic_atom": -1.2}, {"order": "spins opposed in all of the Fe–Fe pairs at 5.25 Å, all at 5.42 Å and half at 6.13 Å", "energy_meV_per_magnetic_atom": -0.9}, {"order": "parallel spins", "energy_meV_per_magnetic_atom": 0}]}, "structure": {"cell": {"a": 9.937, "b": 7.172, "c": 10.371, "beta": 92.1}, "sites": [["Rb", "2a", 0, 0, 0], ["K", "2c", 0, 0, 0.5], ["Fe", "4i", 0.437, 0, 0.7435], ["Cl", "4i", 0.3183, 0, 0.5597], ["Cl", "4i", 0.3288, 0, 0.9257], ["Cl", "8j", 0.0678, 0.2501, 0.7443]], "relaxed_in": "r²SCAN+U+rVV10 (U = 2.5 eV on Fe)", "starting_structure": "a calculated one from the Alexandria database"}, "ground_state": {"method": "r²SCAN+U+rVV10", "program": "dft", "energy_above_hull_meV_per_atom": 28}, "notes_on_the_results": {"notes": ["By their coarse meshes of k-points, the list's energies can be several meV off.", "The crystal's relaxation moved far from the starting structure.", "Spins are parallel out to 5.42 Å, and opposed in half of the Fe–Fe pairs at 6.13 Å and in half at 7.13 Å.", "This is the lowest state found from 18 collinear starts. The list's distances and energies, per Fe, are from rougher runs with fewer k-points, on the structure relaxed from parallel spins. With the full k-points, and relaxed only where that promised a gain, this state lies 1.7 meV per Fe below parallel spins. Relaxing this order promised next to no gain, so its structure is the one to which the parallel start relaxed. The list leaves out further states, from 0.0 up."]}}